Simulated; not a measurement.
{"formula": "GaGeTe", "space_group": "R-3m", "property": "point defect", "of": {"defect": "interstitial H"}, "method": {"name": "DD-RSH-CAM supercell at one k-point, with the atoms held where r²SCAN+rVV10 left them after a search in PBEsol, and corrected for its size", "program": "VASP 6.6.1, with our DFT code for the band gap and the permittivities, and pydefect 0.10.1 for the correction", "known_error": "Hydrogen's levels were 0.13 eV from measured ones on average in eight semiconductors."}, "notes": ["Those differ slightly, which adds to the error of any difference between the runs, and can by itself fail a check.", "Only its likeliest places were calculated, so a lower one may have been missed. Only the nearest neighbours are listed, so longer bonds may be left out.", "The remaining notes are on the crystal's structure and ground state.", "Without spin–orbit coupling, a narrow gap in r²SCAN+rVV10 of a compound of Sb, Te, Hg or Tl can be too wide as well as too narrow."], "caution": "Some of these results are doubtful; see the notes after them.", "structure": {"cell": {"a": 4.05, "c": 35.078}, "sites": [["Ga", "6c", 0, 0, 0.2472], ["Ge", "6c", 0, 0, 0.178], ["Te", "6c", 0, 0, 0.3835]], "relaxed_in": "r²SCAN+rVV10", "starting_structure": "a calculated one from the Materials Project"}, "values": {"host_band_gap_eV": 0.99, "stable_charges": [1, -1], "transition_levels": [{"charges": "+1/-1", "above_valence_band_eV": 0.32, "below_conduction_band_eV": 0.67}]}, "ground_state": {"method": "r²SCAN+rVV10", "program": "our DFT code", "energy_above_hull_meV_per_atom": 0, "magnetic_order": "none"}, "notes_on_the_results": {"notes": ["Charges from +1 to −1 were calculated, in a supercell of 48 atoms whose images lie 10.7 Å apart. There, at one mean-value k-point, away from Γ, VASP relaxed 14 defect structures with PBEsol, and then, with r²SCAN+rVV10, the best at each charge that the defect held. A relaxation stops, often at its first step in the second functional, once it is predicted to gain under 4 meV more in the first or 8 meV in the second, and that gain is counted. One that runs out of steps may have up to 50 meV left. The size correction (after Kumagai and Oba) uses a static permittivity of 8.3 to 12.7 by axis, from our DFT code's perturbation theory with r²SCAN. That functional gives this crystal a direct gap of only 0.55 eV, so the permittivity is a rough one, from a coarse k-mesh that avoids the points of high symmetry.", "VASP then ran DD-RSH-CAM on three of the defect's structures and on the perfect cell, with the atoms held. Those are the states that were stable in r²SCAN or might become so, and the hybrid hasn't tested any other charge. The valence-band top is the perfect cell's highest level, moved by r²SCAN's step from its k-point to the true top, and the gap of 1.0 eV is DD-RSH-CAM's by our DFT code. These values leave out spin–orbit coupling, which narrows the ground state's gap by 0.07 eV. DD-RSH-CAM's share of exact exchange falls from 100% at short range to 10% at long range, which is the inverse of the crystal's electronic permittivity, and is half way between at 0.4 Å.", "As the Fermi level rises through the gap, the defect's charge goes from +1 to −1. (+1/−1) lies 0.32 eV above the valence-band top and 0.67 eV below the conduction-band bottom. It takes more than one electron at once (negative U), and there the charge 0 lies 0.30 eV higher by a hydrogen-like estimate.", "Counting from the valence-band top, the study from r²SCAN+rVV10's energies, in HSE06's gap of 0.9 eV, has (+1/−1) at 0.17 eV. That puts (+1/−1) 0.72 eV below HSE06's conduction-band bottom.", "At a charge of +1, it has 1 Ge at 1.65 Å and 1 Ga at 1.70 Å. At a charge of −1, it has 1 Ga at 1.70 Å."]}, "run_times": {"this_property": ["Our DFT code, r²SCAN DFPT permittivity and Born charges with their ground state (6 atoms, 338 k-points, further k-points of its own for the field's response): 62 s on 16 vCPUs (AMD EPYC).", "Our DFT code, RPA@r²SCAN dielectric matrix at one q-point with its ground state (6 atoms, 4 k-points, 693 empty bands, 150 eV screening cutoff): 10 s on 16 vCPUs (AMD EPYC).", "Our DFT code, DD-RSH-CAM single point (6 atoms, 100 k-points): 19 min on 16 vCPUs (AMD EPYC).", "Our DFT code, DD-RSH-CAM's screened stand-in single point with band energies (6 atoms, 100 k-points, bands at 2 k-points): 20 min on 16 vCPUs (AMD EPYC).", "Our DFT code, r²SCAN single point, 2 runs (6 atoms): 6 s (64 k-points) and 7 s (338 k-points) on 4 vCPUs (AMD EPYC).", "Our DFT code, r²SCAN single point with band energies, 3 runs (6 atoms): from 7 s (98 k-points, bands at 4 k-points) to 13 s (169 k-points, bands at 88 k-points) on 4 vCPUs (AMD EPYC), summing to 29 s.", "Our DFT code, HSE06 single point with band energies (6 atoms, 100 k-points, bands at 2 k-points): 15 min on 16 vCPUs (AMD EPYC).", "Our DFT code, r²SCAN DFPT permittivity and Born charges with their ground state (6 atoms, 64 k-points): 5.6 min on 4 vCPUs (AMD EPYC).", "Our DFT code, r²SCAN DFPT Γ-point phonons with their ground state (6 atoms, 64 k-points): 9.0 min on 4 vCPUs (AMD EPYC).", "pydefect, finite-size charge corrections, 16 runs: 2 s each on 4 vCPUs, summing to 32 s.", "Its runs, timed or not, include those on the perfect crystal, and the semilocal search for the defect's structures."]}}